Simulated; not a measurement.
{"formula": "Y2Ir3AuGa4", "space_group": "P-4m2", "property": "orbital make-up of the electronic states", "method": {"name": "r²SCAN, with Löwdin's projections of the states", "program": "our DFT code", "known_error": "In our tests on 61 crystals, our DFT code and VASP agreed within 0.05 eV on a centre and 1 point on a share nine times in ten, but another choice of orbitals often changes a share by 10 to 60% of itself, and typically moves a centre by 0.1 eV, or by 0.3 for an early metal's d and 0.7 for a metal's p."}, "notes": ["Our DFT code projects the states on free atoms' orbitals, made orthogonal by Löwdin's method, and our own script averages over energy, so counts and shares are approximate.", "A shell's centre is the mean energy of the middle 80% of its filled states, over all its element's atoms, and its marks are the means around their 10% and 90% points. Its count includes its share of the bonds, so a formally empty shell has one too.", "Energies are from the Fermi level, and states are counted down to −12 eV, or −17 for Y 4d, Ga 4s and Ga 4p. A shell may have gaps between its marks, so its centre is a mean and needn't be a level. Weight in a distant band can pull a mark far out, and the centre too.", "Densities of states are of both spins, and are converged to about 5%, except beside narrow peaks and in dips. Those at the Fermi level are averaged over about 0.1 eV, so beside a steep edge they take in its tail.", "The rest of the states lies in shells that aren't named, such as most elements' outer s, or in no orbital, as between the atoms. Most metals' empty p shells aren't projected on, so their neighbours' counts and shares take in part of that weight.", "The d shell of Y is wide enough to take in part of the neighbours' states, so its weight in the filled states and at the Fermi level can be too high.", "These states are calculated without spin–orbit coupling, which would split Au 5d and Ir 5d."], "structure": {"cell": {"a": 4.087, "c": 10.871}, "sites": [["Y", "2g", 0, 0.5, 0.2588], ["Ir", "1a", 0, 0, 0], ["Ir", "2g", 0, 0.5, 0.6368], ["Au", "1b", 0.5, 0.5, 0], ["Ga", "1c", 0.5, 0.5, 0.5], ["Ga", "1d", 0, 0, 0.5], ["Ga", "2g", 0, 0.5, 0.862]], "relaxed_in": "r²SCAN", "starting_structure": "a calculated one from the Alexandria database"}, "values": {"filled_shells": {"Y 4d": {"electrons_per_atom": 1.9, "centre_eV": -2.94, "lower_mark_eV": -7.1, "upper_mark_eV": -0.4}, "Ir 5d": {"electrons_per_atom": 8.1, "centre_eV": -2.74, "lower_mark_eV": -4.9, "upper_mark_eV": -1.3}, "Au 5d": {"electrons_per_atom": 9.5, "centre_eV": -5.6, "lower_mark_eV": -6.9, "upper_mark_eV": -3.4}, "Ga 4s": {"electrons_per_atom": 1.1, "centre_eV": -7.28, "lower_mark_eV": -9.6, "upper_mark_eV": -2.5}, "Ga 4p": {"electrons_per_atom": 2.2, "centre_eV": -3.73, "lower_mark_eV": -7.3, "upper_mark_eV": -0.7}}, "states_at_the_fermi_level_per_eV_per_atom": 0.48, "mean_states_per_eV_per_atom_in_ranges_from_the_fermi_level": {"−1.5 to 0 eV": 0.42, "−0.3 to 0 eV": 0.51, "0 to 0.3 eV": 0.57, "0 to 1.5 eV": 0.51}, "shares_at_the_fermi_level_percent": {"Ir 5d": 30, "Ga 4p": 30, "Y 4d": 25, "Ga 4s": 5, "Au 5d": 2, "the rest": 8}, "states_at_the_fermi_level_per_eV_per_atom_of_its_element": {"Y 4d": 0.6, "Ir 5d": 0.49, "Au 5d": 0.078, "Ga 4s": 0.055, "Ga 4p": 0.36}}, "ground_state": {"method": "r²SCAN", "program": "our DFT code", "energy_above_hull_meV_per_atom": 68, "magnetic_order": "none"}, "notes_on_the_results": {"notes": ["Within 1.5 eV of the Fermi level the density of states, per eV and atom and averaged over about 0.1 eV, is highest (0.65) at the lower end of that range. Within 1.5 eV of the Fermi level it is lowest (0.34) at −1.30 eV."]}, "run_times": {"this_property": ["Our DFT code, r²SCAN single point with density of states (10 atoms, 324 k-points, 1,536-point k-mesh for the density of states): 56 s on 16 vCPUs (Intel Xeon)."]}}